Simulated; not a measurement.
{"formula": "Ba8Pd2Cu", "space_group": "C2/m", "property": "plasma frequency and Fermi velocity", "method": {"name": "r²SCAN+rVV10", "program": "The DFT code and BoltzTraP2 26.3.1", "known_error": "In our tests on 28 metals, its plasma frequencies missed the measured ones by 13% in the median and were mostly too high, most of all in the magnets Fe and FeSn, at 1.7 and 2.6 times the measured."}, "notes": ["BoltzTraP2 interpolated the bands from 6934 irreducible k-points. The sums over the Fermi surface are at 300 K, without spin–orbit coupling. The plasma frequency is Drude's, unscreened. All electrons are taken to have one mean free path λ, which isn't calculated. Correlations that make electrons heavier are left out.", "These are the figures of the magnetic order that is given, and can change much with that order.", "The remaining notes are on the crystal's structure and ground state.", "r²SCAN+rVV10 can give a metal moments that are too large, or that the real one lacks, and can choose the wrong order."], "values": {"plasma_frequency_eV": 1.48, "rms_fermi_velocity_1e5_m_per_s": 2.62, "resistivity_times_mean_free_path_1e-16_ohm_m2": 62.7, "lowest_plasma_frequency_eV": 1.33, "highest_plasma_frequency_eV": 1.66, "resistivity_times_mean_free_path_along_best_axis_1e-16_ohm_m2": 51.5, "resistivity_times_mean_free_path_along_worst_axis_1e-16_ohm_m2": 75.5, "spin_polarisation_of_current_percent": -11}, "structure": {"cell": {"a": 14.893, "b": 8.39, "c": 8.51, "beta": 93.52}, "sites": [["Ba", "4i", 0.2095, 0, 0.8861], ["Ba", "4i", 0.2774, 0, 0.4042], ["Ba", "8j", 0.0292, 0.2472, 0.2659], ["Pd", "4i", 0.0922, 0, 0.5516], ["Cu", "2a", 0, 0, 0]], "relaxed_in": "r²SCAN+rVV10", "starting_structure": "a calculated one from the Alexandria database"}, "ground_state": {"method": "r²SCAN+rVV10", "program": "dft", "energy_above_hull_meV_per_atom": 78, "magnetic_order": "ferromagnetic"}, "notes_on_the_results": {"notes": ["The plasma frequency is 1.66 eV normal to the bc plane, 1.43 along c and 1.33 along b, with a root mean square of 1.48.", "The resistivity times λ is 51.5 × 10⁻¹⁶ Ω m² at 7° from a, 65.9 at 7° from the normal to the ab plane and 75.5 along b, with a harmonic mean of 62.7.", "The mean plasma frequency is 0.99 eV for the majority spin and 1.10 eV for the minority spin, which add in squares. In these sums the two spins have 0.27 and 0.32 states per eV and atom, with root-mean-square velocities of 2.59 and 2.65 × 10⁵ m/s. With one relaxation time, the current's spin polarisation is 11%, in favour of the minority spin."]}, "run_times": {"this_property": ["r²SCAN+rVV10 single point with band energies, 24 runs (11 atoms, 180 k-points, spin-polarised): from 55 s (bands at 46 k-points) to 3.9 min (bands at 693 k-points) on 16 vCPUs, summing to 52 min.", "BoltzTraP2, band interpolation and Boltzmann transport, 5 runs (11 atoms): from 3 s (15 bands, 46 irreducible k-points) to 24 s (16 bands, 2,248 irreducible k-points) on 4 vCPUs (Intel Xeon), summing to 39 s.", "BoltzTraP2, band interpolation and Boltzmann transport (11 atoms, 16 bands, 6,934 irreducible k-points): 2.2 min on 32 vCPUs (Intel Xeon).", "Together these used 15 vCPU-hours."]}}